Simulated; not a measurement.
{"formula": "Cd2O(OH)2", "space_group": "P-3m1", "property": "spin–orbit splittings at the band edges", "method": {"name": "r²SCAN with spin–orbit coupling", "program": "dft", "known_error": "In our tests on 11 semiconductors with no atom heavier than tellurium, r²SCAN's split-off energies were typically 5% under the measured ones (in Carrier and Wei, arXiv:cond-mat/0403409), while its gaps are usually too narrow, and its spin splittings have had only one test against measurement (Sakano et al., arXiv:1205.3005)."}, "notes": ["The bands, and so the gap, were made self-consistent with spin–orbit coupling, with no atom moved.", "The crystal has an inversion, which with time reversal keeps every level twofold, so no band's spins are split.", "The remaining notes are on the crystal's structure and ground state.", "The gap of an oxide of Zn, Cd, In or tetravalent Sn in r²SCAN+rVV10 is often half the real one."], "values": {"r²SCAN_gap_without_the_coupling_eV": 1.3, "r²SCAN_gap_with_the_coupling_eV": 1.27, "valence_top_at": "Γ", "conduction_bottom_at": "Γ", "valence_spin_splitting_meV": 0, "valence_spin_splitting_coefficient_α_eV_Å": 0, "conduction_spin_splitting_meV": 0, "conduction_spin_splitting_coefficient_α_eV_Å": 0}, "structure": {"cell": {"a": 3.405, "c": 7.59}, "sites": [["Cd", "2d", "1/3", "2/3", 0.1738], ["O", "1a", 0, 0, 0], ["O", "2d", "1/3", "2/3", 0.6737], ["H", "2d", "1/3", "2/3", 0.5467]], "relaxed_in": "r²SCAN+rVV10", "starting_structure": "a calculated one, made by putting other elements into a structure from the Materials Project or the Crystallography Open Database and relaxing it with the learned potential PET-OMat"}, "ground_state": {"method": "r²SCAN+rVV10", "program": "dft", "energy_above_hull_meV_per_atom": 30, "magnetic_order": "none"}, "notes_on_the_results": {"notes": ["Without the coupling, neither edge is a threefold level that lies clear of the other bands, so no split-off energy is given."]}, "run_times": {"this_property": ["r²SCAN single point, 2 runs (7 atoms): 5 s (144 k-points) and 8 s (605 k-points) on 4 vCPUs (Intel Xeon).", "r²SCAN single point with band energies, 2 runs (7 atoms, 144 k-points): 6 s (bands at 4 k-points) and 8 s (bands at 100 k-points) on 4 vCPUs (Intel Xeon).", "r²SCAN+SOC single point with band energies (7 atoms, 144 k-points, with a search for the band edges over many further k-points): 4 s on 16 vCPUs (AMD EPYC).", "Together these used 2.9 vCPU-minutes."]}}